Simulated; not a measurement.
{"formula": "Sm2TmIn3Te6", "space_group": "C2/m", "property": "relaxed structure and formation energy", "method": {"name": "r²SCAN+rVV10", "program": "our DFT code"}, "notes": ["A learned potential took the relaxation's first steps, and DFT finished it. No distortion of lower symmetry was looked for, except any that an order of spins or orbitals brings, so the crystal may be unstable against one.", "The values with spin–orbit coupling rest on a further run, with no atom moved. All the others leave it out. In our tests on six compounds, our DFT code and VASP differed by 0.01 eV per atom on average in the coupling's effect on the formation energy. The coupling's change in the states at the Fermi level is from a coarse mesh of k-points, which in our tests left it up to 0.06 per eV per atom off.", "The hull is built from a list of measured and predicted phases of these elements, in the same method. Most of those were relaxed by a learned potential and then loosely by DFT, which in a few left the potential's cell as it was.", "A label such as In1 counts that element's sites, in the structure's order.", "Our list of phases has no other structure of this formula, so none was compared.", "Sm and Tm are calculated as trivalent, with their 4f electrons held in the core, so those moments and levels are left out. Their PAW files are pslibrary's, regenerated with an added f projector that was set by agreement with VASP.", "Holding 4f in the core leaves false steps in formation energy from one lanthanide to the next. The energy above the hull mostly cancels these steps. A frozen 4f shell overstates the lanthanides' contraction. In our r²SCAN tests against measured cells, insulators' volumes were typically 2% too large with Pr or Nd and 1 to 2% too small with Dy to Tm, against 0.5% too large with Y, La or Lu. Sm's empty 4f level may really lie below the conduction band, and narrow the gap. Tm's empty 4f level may really lie below the conduction band, and narrow the gap.", "Its values with spin–orbit coupling are our DFT code's without it, plus the changes that VASP finds in r²SCAN, since our DFT code can't add it with our PAW files that hold 4f electrons in the core."], "caution": "Some of these results are doubtful; see the notes after them.", "structure": {"cell": {"a": 7.616, "b": 13.186, "c": 8.413, "beta": 107.54}, "sites": [["Sm", "4g", 0, 0.3336, 0], ["Tm", "2a", 0, 0, 0], ["In", "2d", 0, 0.5, 0.5], ["In", "4h", 0, 0.1688, 0.5], ["Te", "4i", 0.2504, 0, 0.7748], ["Te", "8j", 0.2367, 0.1627, 0.2223]], "relaxed_in": "r²SCAN+rVV10", "before_relaxation": {"source": "a calculated one from the Alexandria database", "space_group": "C2/m", "cell": {"a": 7.702, "b": 13.338, "c": 8.508, "beta": 107.56}, "sites": [["Sm", "4g", 0, 0.3337, 0], ["Tm", "2a", 0, 0, 0], ["In", "2d", 0, 0.5, 0.5], ["In", "4h", 0, 0.169, 0.5], ["Te", "4i", 0.2513, 0, 0.7772], ["Te", "8j", 0.2362, 0.1629, 0.2203]]}}, "values": {"formation_energy_eV_per_atom": -1.137, "energy_above_hull_meV_per_atom": 30, "band_gap_eV": 0.0, "states_at_fermi_level_per_eV_per_atom": 0.019, "unenhanced_sommerfeld_coefficient_mJ_per_K2_per_mol_of_atoms": 0.05, "density_g_per_cm3": 6.51, "volume_Å3_per_atom": 33.57, "magnetic_order_without_4f_moments": "none", "formation_energy_with_spin_orbit_eV_per_atom": -1.122, "band_gap_with_spin_orbit_eV": 0.0, "states_at_fermi_level_with_spin_orbit_per_eV_per_atom": 0.02, "dimensions_of_bonding": 3, "is_polar": false, "nearest_neighbours_Å": {"Tm–Te": 3.05, "Sm–Te": 3.13, "In–Te": 3.35}, "neighbours": {"Sm": "6 Te (4 at 3.13 and 2 at 3.14 Å) [SmTe₆ octahedron]", "Tm": "6 Te (4 at 3.05 and 2 at 3.07 Å) [TmTe₆ octahedron]", "In1": "6 Te (4 at 3.36 and 2 at 3.41 Å) [InTe₆ octahedron, angles 80 to 100°]", "In2": "6 Te (2 at 3.35, 2 at 3.36 and 2 at 3.40 Å) [InTe₆ octahedron, angles 79 to 99°]", "Te1": "1 Tm at 3.07 Å, 2 Sm at 3.14 Å and 3 In (2 at 3.36 and 1 at 3.41 Å)", "Te2": "1 Tm at 3.05 Å, 2 Sm at 3.13 Å and 3 In (1 at 3.35, 1 at 3.36 and 1 at 3.40 Å)"}, "lowest_mixture_of_other_formulas": [{"formula": "Sm2Te3", "space_group": "Pnma", "share_of_atoms": 0.417, "formation_energy_eV_per_atom": -1.72, "structure_is_from": "the Materials Project"}, {"formula": "In4Te3", "space_group": "Pnnm", "share_of_atoms": 0.292, "formation_energy_eV_per_atom": -0.377, "structure_is_from": "the Materials Project"}, {"formula": "Tm2Te3", "space_group": "Fddd", "share_of_atoms": 0.208, "formation_energy_eV_per_atom": -1.635, "structure_is_from": "the Materials Project"}, {"formula": "In", "share_of_atoms": 0.083}], "energy_above_that_mixture_meV_per_atom": 30}, "notes_on_the_results": {"notes": ["The states at the Fermi level are averaged over about 0.1 eV. The mesh of k-points doesn't resolve so few, so they and the Sommerfeld coefficient are only rough.", "Through its 6 Te, Sm shares edges with 3 Sm, 3 Tm and 6 In, and corners with 6 In. Through its 6 Te, Tm shares edges with 6 Sm and 6 In, and corners with 6 In. Through its 6 Te, each In shares edges with 4 Sm, 2 Tm and 6 In, and corners with 4 Sm and 2 Tm.", "The formation energy is relative to rhombohedral Sm, hcp Tm (taken without spin, though weak 5d moments would lower that metal by about 25 meV per atom in r²SCAN with 4f frozen), fcc In and trigonal Te.", "No lower state came from starting with parallel spins.", "It has no gap, as the valence and conduction bands overlap, by at least 0.06 eV.", "In VASP's r²SCAN it has no gap with spin–orbit coupling, as the valence and conduction bands overlap by at least 0.11 eV. Without it there is none, as they overlap by at least 0.06 eV. The two overlaps come from different k-points, so a change in them needn't all be the coupling's.", "Its bands, in r²SCAN+rVV10, touch or overlap only slightly, and that functional can close a real gap."], "on_the_method": {"known_error": "On compounds with a large volume per atom in our tests, it missed measured formation enthalpies by 0.06 eV per atom and volumes by 1.7% on average. Its competing phases and elements may have used any of our builds. Put on one zero, their energies agreed within 0.13 meV per atom in nine of ten, but about one magnetic run in fifty ended in another state."}}, "run_times": {"relaxation_and_ground_state": ["The learned potential PET-OMat, first guess at the structure, which DFT may not use (12 atoms): 12 s on 4 vCPUs (AMD EPYC).", "Our DFT code, r²SCAN+rVV10 single point (12 atoms, 3×3×3 k-mesh, spin-polarised): 36 s on 4 vCPUs (Intel Xeon).", "Our DFT code, r²SCAN+rVV10 single point, 4 runs (12 atoms): from 6 s (128 k-points) to 11 s (100 k-points, spin-polarised, light settings) on 16 vCPUs, summing to 32 s.", "Our DFT code, r²SCAN+rVV10 relaxation, 2 runs (12 atoms): 11 s (240 k-points, 2 steps) and 18 s (48 k-points, 6 steps) on 16 vCPUs.", "Our DFT code, r²SCAN+rVV10 single point with band energies, 2 runs (12 atoms, 63 k-points): 26 s (bands at 45 k-points) and 27 s (bands at 119 k-points) on 16 vCPUs (Intel Xeon)."]}}